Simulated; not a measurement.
{"material": "4 layers of H-MoTe₂, stacked as AbA BcB CaC AbA, with added electrons or holes", "series": ["4 layers of H-MoTe₂, stacked as AbA BcB CaC AbA: the density of added electrons changes"], "method": "Plane-wave PAW DFT in VASP, for free-standing layers, in r²SCAN+rVV10, rev-vdW-DF2, rev-vdW-DF2 with spin–orbit coupling and LDA at 380 eV and 24×24 k-points. Each method's structures were relaxed with no field or carriers, and their atoms are held, so only the electrons respond. Electrons are added, or for a negative density taken away, with Fermi–Dirac fillings at 300 K and a truncated Coulomb interaction. So their field is the same on both sides, as between two distant, equal gates. A point is null where that field would pull the electrons out into the vacuum. Energies are the electrons' free energies. There is no magnetism, and spin–orbit coupling only where it's named, though it can decide which valleys the carriers fill. VASP's BRMIX warning comes at the first mixing, since the runs start from neutral atoms. With added electrons, the band edge is also sought between the k-points, every 0.02 Å⁻¹ along the lines of symmetry. Each layer's type of structure is assumed, and it may never have been made in that form. The FFT grids are set by hand, so that compared runs share them, and VASP warns wherever one is under its accurate size.", "definitions": "A stacking's letters are its planes' sites from the bottom, with capitals for the anions and a space between layers. The potential's step is the electrostatic potential in the vacuum above less that below, and so is positive where the dipole points up. With carriers, each side's sloping potential is carried on to the plane midway between the outermost atoms. Each list runs over the stated points.", "known_errors": ["Against measurements, r²SCAN+rVV10's mean absolute error, as a share of their mean, is 38% for the steps of MoS₂'s and WSe₂'s bilayers with up to 5×10¹² carriers/cm² (Deb et al., arXiv:2206.12215; 9 values, mostly too high; 82% in changes between like cases, with 8 of 13 the right way; mark missed). The marks are our own, and were set beforehand. In rev-vdW-DF2 with spin–orbit coupling the error is 52%, with 13 of those changes the right way. Those devices had one gate, where this calculation has two, and their authors warn that the probe underestimates the step under a gate.", "With the atoms held, the lattice's own response is missing."], "added_electrons_1e13_per_cm2": [-3, -1, -0.3, 0, 0.3, 1, 3], "stack": {"potential's_step_mV": {"r²SCAN+rVV10": [-17.6, -65.0, -122.4, -157.7, -128.6, -77.8, -25.1], "rev-vdW-DF2": [-31.5, -90.9, -145.0, -175.9, -156.6, -117.9, -48.2], "rev-vdW-DF2 with spin–orbit coupling": [-24.1, -70.7, -135.6, -178.5, -158.9, -119.6, -49.1], "LDA": [-68.0, -132.4, -182.4, -209.1, -191.1, -153.6, -77.5]}, "carriers'_share_on_each_layer_from_the_bottom": {"r²SCAN+rVV10": [[0.22, 0.17, 0.19, 0.42], [0.07, 0.19, 0.32, 0.43], [0.02, 0.15, 0.37, 0.46], null, [0.41, 0.36, 0.18, 0.05], [0.39, 0.32, 0.21, 0.08], [0.38, 0.23, 0.18, 0.21]], "rev-vdW-DF2": [[0.17, 0.18, 0.24, 0.41], [0.05, 0.15, 0.37, 0.43], [0.01, 0.1, 0.42, 0.47], null, [0.33, 0.41, 0.21, 0.05], [0.33, 0.39, 0.22, 0.07], [0.32, 0.32, 0.23, 0.12]], "rev-vdW-DF2 with spin–orbit coupling": [[0.21, 0.13, 0.17, 0.49], [0.05, 0.12, 0.23, 0.6], [0.01, 0.05, 0.2, 0.74], null, [0.34, 0.41, 0.21, 0.05], [0.33, 0.38, 0.22, 0.07], [0.33, 0.32, 0.23, 0.12]], "LDA": [[0.12, 0.19, 0.33, 0.37], [0.04, 0.13, 0.43, 0.41], [0.01, 0.09, 0.45, 0.44], null, [0.34, 0.4, 0.2, 0.05], [0.34, 0.39, 0.21, 0.06], [0.33, 0.34, 0.23, 0.1]]}, "Fermi_level_over_the_carriers'_band_edge_meV": {"r²SCAN+rVV10": [-1.0, 24.0, 58.0, null, -73.0, -41.0, -13.0], "rev-vdW-DF2": [4.0, 29.0, 62.0, null, -66.0, -33.0, 1.0], "rev-vdW-DF2 with spin–orbit coupling": [-33.0, 1.0, 32.0, null, -63.0, -30.0, 5.0], "LDA": [20.0, 45.0, 76.0, null, -64.0, -30.0, 6.0]}}, "r²SCAN+rVV10_structure_of_the_stack": {"cell_A": [[3.0624, -1.7681, 0.0], [3.0624, 1.7681, 0.0], [0.0, 0.0, 38.0]], "fractional_positions": {"Te": "0.0000 0.0000 0.1700; 0.0000 0.0000 0.2646; 0.3333 0.3333 0.3585; 0.3333 0.3333 0.4531; 0.6667 0.6667 0.5469; 0.6667 0.6667 0.6415; 0.0000 0.0000 0.7354; 0.0000 0.0000 0.8301", "Mo": "0.3333 0.3333 0.2173; 0.6667 0.6667 0.4058; 0.0000 0.0000 0.5942; 0.3333 0.3333 0.7827"}}, "run_times": ["r²SCAN+rVV10 relaxation in VASP, 2 runs (3 atoms): 48 to 109 s each on 8 vCPUs (AMD EPYC, Intel Xeon).", "r²SCAN+rVV10 relaxation in VASP (12 atoms): 569 s on 16 vCPUs (AMD EPYC).", "r²SCAN+rVV10 single point with carriers in VASP, 4 runs (12 atoms): 273 to 560 s each on 32 vCPUs (AMD EPYC, Intel Xeon).", "r²SCAN+rVV10 single point and bands with carriers in VASP, 3 runs (12 atoms): 509 to 1,360 s each on 32 vCPUs (Intel Xeon).", "rev-vdW-DF2 relaxation in VASP, 2 runs (3 to 12 atoms): 74 to 529 s each on 8 vCPUs (AMD EPYC).", "rev-vdW-DF2 single point with carriers in VASP, 4 runs (12 atoms): 139 to 193 s each on 32 vCPUs (AMD EPYC, Intel Xeon).", "rev-vdW-DF2 single point and bands with carriers in VASP, 3 runs (12 atoms): 257 to 470 s each on 32 vCPUs (AMD EPYC, Intel Xeon).", "rev-vdW-DF2 single point with carriers and spin–orbit coupling in VASP, 4 runs (12 atoms): 2,073 to 2,987 s each on 32 vCPUs (AMD EPYC, Intel Xeon).", "rev-vdW-DF2 single point and bands with carriers and spin–orbit coupling in VASP, 3 runs (12 atoms): 2,084 to 4,364 s each on 32 vCPUs (AMD EPYC).", "LDA relaxation in VASP, 2 runs (3 to 12 atoms): 40 to 542 s each on 8 vCPUs (AMD EPYC).", "LDA single point with carriers in VASP, 4 runs (12 atoms): 103 to 160 s each on 32 vCPUs (AMD EPYC, Intel Xeon).", "LDA single point and bands with carriers in VASP, 3 runs (12 atoms): 225 to 360 s each on 32 vCPUs (Intel Xeon)."]}